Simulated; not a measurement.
{"formula": "Mg4Pd5Sn6", "space_group": "R3m", "property": "orbital make-up of the electronic states", "method": {"name": "r²SCAN, with Löwdin's projections of the states", "program": "our DFT code", "known_error": "In our tests on 61 crystals, our DFT code and VASP agreed within 0.05 eV on a centre and 1 point on a share nine times in ten, but another choice of orbitals often changes a share by 10 to 60% of itself, and typically moves a centre by 0.1 eV, or by 0.3 for an early metal's d and 0.7 for a metal's p."}, "notes": ["Our DFT code projects the states on free atoms' orbitals, made orthogonal by Löwdin's method, and our own script averages over energy, so counts and shares are approximate.", "A shell's centre is the mean energy of the middle 80% of its filled states, over all its element's atoms, and its marks are the means around their 10% and 90% points. Its count includes its share of the bonds, so a formally empty shell has one too.", "Energies are from the Fermi level, and states are counted down to −12 eV, or −17 for Sn 5s and Sn 5p. A shell may have gaps between its marks, so its centre is a mean and needn't be a level. Weight in a distant band can pull a mark far out, and the centre too.", "Densities of states are of both spins, and are converged to about 5%, except beside narrow peaks and in dips. Those at the Fermi level are averaged over about 0.1 eV, so beside a steep edge they take in its tail.", "The rest of the states lies in shells that aren't named, such as most elements' outer s, or in no orbital, as between the atoms. Most metals' empty p shells aren't projected on, so their neighbours' counts and shares take in part of that weight.", "These states are calculated without spin–orbit coupling, which would split Sn 5p.", "The remaining notes are on the crystal's structure and ground state.", "r²SCAN puts grey tin, the reference for Sn, about 0.1 eV per atom too far below white tin, the metal (against the real difference in Mehl et al., arXiv:2010.07168). So a metal's formation energy can be about 0.1 eV too high for each Sn atom, as our fit to measured intermetallics also finds, with a wide scatter. That changes its energy above the hull only where elemental Sn is a competing phase."], "structure": {"cell": {"a": 4.475, "c": 54.882}, "sites": [["Mg", "3a", 0, 0, 0], ["Mg", "3a", 0, 0, 0.197], ["Mg", "3a", 0, 0, 0.3982], ["Mg", "3a", 0, 0, 0.7978], ["Pd", "3a", 0, 0, 0.0489], ["Pd", "3a", 0, 0, 0.249], ["Pd", "3a", 0, 0, 0.4478], ["Pd", "3a", 0, 0, 0.6487], ["Pd", "3a", 0, 0, 0.8473], ["Sn", "3a", 0, 0, 0.0985], ["Sn", "3a", 0, 0, 0.301], ["Sn", "3a", 0, 0, 0.4975], ["Sn", "3a", 0, 0, 0.5987], ["Sn", "3a", 0, 0, 0.6988], ["Sn", "3a", 0, 0, 0.8964]], "relaxed_in": "r²SCAN", "starting_structure": "a guess, made by putting other elements into another crystal's structure, and relaxing or resizing it with learned potentials"}, "values": {"filled_shells": {"Pd 4d": {"electrons_per_atom": 9.4, "centre_eV": -3.55, "lower_mark_eV": -4.7, "upper_mark_eV": -2.3}, "Sn 5s": {"electrons_per_atom": 1.5, "centre_eV": -7.39, "lower_mark_eV": -9.3, "upper_mark_eV": -2.0}, "Sn 5p": {"electrons_per_atom": 2.9, "centre_eV": -2.87, "lower_mark_eV": -5.6, "upper_mark_eV": -0.5}}, "states_at_the_fermi_level_per_eV_per_atom": 0.39, "mean_states_per_eV_per_atom_in_ranges_from_the_fermi_level": {"−1.5 to 0 eV": 0.44, "−0.3 to 0 eV": 0.4, "0 to 0.3 eV": 0.38, "0 to 1.5 eV": 0.33}, "shares_at_the_fermi_level_percent": {"Sn 5p": 63, "Pd 4d": 15, "Sn 5s": 6, "the rest": 15}, "states_at_the_fermi_level_per_eV_per_atom_of_its_element": {"Pd 4d": 0.18, "Sn 5s": 0.061, "Sn 5p": 0.6}}, "ground_state": {"method": "r²SCAN", "program": "our DFT code", "energy_above_hull_meV_per_atom": 1, "magnetic_order": "none"}, "notes_on_the_results": {"notes": ["Within 1.5 eV of the Fermi level the density of states, per eV and atom and averaged over about 0.1 eV, is highest (0.49) at −1.05 eV. Within 1.5 eV of the Fermi level it is lowest (0.27) at +1.40 eV."]}, "run_times": {"this_property": ["Our DFT code, r²SCAN single point with density of states (15 atoms, 9×9×9 k-mesh, 17×17×17 k-mesh for the density of states): 3.4 min on 16 vCPUs (AMD EPYC)."]}}